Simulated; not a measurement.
{"formula": "Mg2TeSe", "space_group": "I-42d", "property": "dielectric response", "method": {"name": "r²SCAN perturbation theory for the field, and r²SCAN+rVV10 finite displacements for the vibrations, at 0 K", "program": "dft", "known_error": "In our tests against measurements, in r²SCAN, electronic permittivities of main-group and closed-shell compounds were typically 4% too high (65 crystals), and static ones under 20 were 4% off (85, mostly measured at room temperature)."}, "notes": ["The indices and the reflectance, at normal incidence, hold well below the gap and above the vibrations, and the polarisability is by Clausius and Mossotti's relation. A single permittivity is a mean over directions, and the single index and the reflectance follow from the mean electronic permittivity. The principal indices are listed lowest first, and the birefringence is their spread.", "Tensors have x along a and y in the plane of a and b, and a Born tensor is that of the atom at its site's listed position, with a row for each direction of the field.", "The listed frequencies are harmonic, at Γ and transverse, with each degenerate set given once. Stability away from Γ wasn't calculated.", "The static permittivity is for a cell that keeps its shape, so it leaves out any part from a piezoelectric strain.", "The values leave out spin–orbit coupling.", "The remaining notes are on the crystal's structure and ground state.", "The gap in r²SCAN+rVV10 is typically 20 to 30% too narrow, by our tests.", "With spin–orbit coupling a gap in r²SCAN+rVV10 is usually too narrow, so it needn't be nearer the real one than the gap without."], "values": {"static_permittivity": 7.04, "electronic_permittivity": 4.67, "ionic_permittivity": 2.37, "refractive_index": 2.16, "principal_refractive_indices": [2.159, 2.159, 2.163], "birefringence": 0.003, "reflectance_below_the_gap": 0.135, "electronic_polarisability_Å3_per_formula_unit": 15.5, "static_permittivity_tensor": [[7.05, 0, 0], [0, 7.05, 0], [0, 0, 7.01]], "electronic_permittivity_tensor": [[4.66, 0, 0], [0, 4.66, 0], [0, 0, 4.68]], "born_charges_e": [{"site": "Mg", "mean": 1.91, "tensor": [[1.93, 0, 0], [0, 1.9, 0.02], [0, 0.03, 1.9]]}, {"site": "Te", "mean": -1.79, "tensor": [[-1.82, 0.04, 0], [-0.04, -1.82, 0], [0, 0, -1.74]]}, {"site": "Se", "mean": -2.03, "tensor": [[-2.02, -0.04, 0], [0.04, -2.02, 0], [0, 0, -2.06]]}], "infrared_active_frequencies_cm-1": [65, 89, 90, 140, 235, 245, 253, 269, 273], "permittivity_that_each_adds": [0.0, 0.01, 0.0, 0.0, 0.2, 0.42, 0.68, 0.71, 0.36], "other_optical_frequencies_cm-1": [86, 153, 258, 272, 272, 308], "highest_polar_longitudinal_frequency_cm-1": 320}, "structure": {"cell": {"a": 6.189, "c": 12.314}, "sites": [["Mg", "8d", 0.2773, 0.25, 0.125], ["Te", "4a", 0, 0, 0], ["Se", "4b", 0, 0, 0.5]], "relaxed_in": "r²SCAN+rVV10", "starting_structure": "a calculated one from the Alexandria database"}, "ground_state": {"method": "r²SCAN+rVV10", "program": "dft", "energy_above_hull_meV_per_atom": 22, "magnetic_order": "none"}, "notes_on_the_results": {"notes": ["Of the 2.37 that the ions add to the mean permittivity, 0.71 comes from the vibration at 269 cm⁻¹ (kinetic energy 76% Mg and 24% Se), 0.68 from that at 253 cm⁻¹ (79% Mg and 14% Se) and 0.42 from that at 245 cm⁻¹ (87% Mg and 13% Te). The lowest vibration that adds 0.1 or more is at 235 cm⁻¹ (81% Mg and 19% Te), and adds 0.20. The polar vibrations' mean frequency, weighted by what each adds and taken over inverse squares, is 257 cm⁻¹.", "The lowest optical vibration's kinetic energy is 68% Te, 19% Mg and 13% Se, and the highest one's 100% Mg.", "The remaining notes are on the crystal's structure and ground state.", "An estimate puts this formula's other structure higher. It rests on a stored DFT result in the DFT code's r²SCAN, shifted by a fit to the scale of the DFT code's r²SCAN+rVV10. Only the shift depends on a structure that a learned potential relaxed."]}, "run_times": {"this_property": ["r²SCAN+rVV10 finite-difference Γ-point phonons with their ground state (8 atoms, 75 k-points): 41 s on 16 vCPUs (Intel Xeon).", "r²SCAN DFPT permittivity and Born charges with their ground state (8 atoms, 75 k-points, 75-point k-mesh for the density and further k-points of its own for the field's response): 12 s on 16 vCPUs (AMD EPYC).", "Together these used 14 vCPU-minutes."]}}